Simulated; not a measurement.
{"formula": "ZnNi2O4", "space_group": "I4_1/a", "property": "relaxed structure and formation energy", "method": {"name": "r²SCAN+U (U = 2.4 eV on Ni)", "program": "dft", "known_error": "On oxides and halides with a U in our tests, it missed measured formation enthalpies by 0.03 eV per atom and volumes by 1% on average. Its competing phases and elements may have used any of our builds. Put on one zero, their energies agreed within 0.13 meV per atom in nine of ten, but about one magnetic run in fifty ended in another state."}, "notes": ["A learned potential took the relaxation's first steps, and DFT finished it. No distortion of lower symmetry was looked for, except any that an order of spins or orbitals brings, so the crystal may be unstable against one.", "The hull is built from a list of measured and predicted phases of these elements, in the same method. Most of those were relaxed by a learned potential and then loosely by DFT, which in a few left the potential's cell as it was.", "The energies of the metals with a U, and of O₂, F₂ and Cl₂, each have a shift that is fitted to measured formation enthalpies.", "The formation energy is relative to hcp Zn, Ni's fitted energy and O₂'s fitted energy.", "The relaxed crystal is itself among the listed phases, one from the Materials Project.", "In our tests on oxides, the gap in r²SCAN with a U missed measured ones by 0.5 eV on average, and was about as often too wide as too narrow.", "r²SCAN+U can choose the wrong magnetic order, or give one to a crystal that really has none."], "caution": "Some of these results are doubtful; see the notes after them.", "structure": {"origin_choice": 2, "cell": {"a": 5.861, "c": 8.013}, "sites": [["Zn", "4a", 0, 0.25, 0.125], ["Ni", "8d", 0, 0, 0.5], ["O", "16f", 0.0225, 0.0224, 0.7356]], "relaxed_in": "r²SCAN+U (U = 2.4 eV on Ni)", "before_relaxation": {"source": "a calculated one from the Materials Project", "space_group": "I4_1/a", "origin_choice": 2, "cell": {"a": 5.844, "c": 8.022}, "sites": [["Zn", "4a", 0, 0.25, 0.125], ["Ni", "8d", 0, 0, 0.5], ["O", "16f", 0.0218, 0.0235, 0.7353]]}}, "values": {"formation_energy_eV_per_atom": -1.222, "energy_above_hull_meV_per_atom": 0, "band_gap_eV": 0.19, "gap_is_direct": false, "least_direct_gap_eV": 0.59, "density_g_per_cm3": 5.95, "volume_Å3_per_atom": 9.83, "magnetic_order": "ferromagnetic", "kind_of_order_is_decided_in_this_method": true, "net_moment_μB_per_formula_unit": 2.0, "dimensions_of_bonding": 3, "is_polar": false, "nearest_neighbours_Å": {"Ni–O": 1.89, "Zn–O": 1.95}, "neighbours": {"Zn": "4 O at 1.95 Å [ZnO₄ tetrahedron]", "Ni": "6 O (2 at 1.89, 2 at 1.90 and 2 at 2.08 Å) [NiO₆ octahedron, uneven bonds, angles 81 to 99°]", "O": "3 Ni (1 at 1.89, 1 at 1.90 and 1 at 2.08 Å) and 1 Zn at 1.95 Å"}, "shortest_distances_of_other_pairs_Å": {"Ni–Ni": 2.88, "Zn–Ni": 3.34, "Zn–Zn": 3.55}, "lowest_mixture_of_other_formulas": [{"formula": "Ni7O8", "space_group": "Fm-3m", "share_of_atoms": 0.612, "formation_energy_eV_per_atom": -1.166, "structure_is_from": "our own calculations"}, {"formula": "ZnO", "space_group": "P6_3mc", "share_of_atoms": 0.286, "formation_energy_eV_per_atom": -1.71, "structure_is_from": "the Materials Project"}, {"formula": "O2", "share_of_atoms": 0.102}], "energy_above_that_mixture_meV_per_atom": -20}, "notes_on_the_results": {"notes": ["Through its 4 O, Zn shares corners with 12 Ni. Through its 6 O, Ni shares edges with 6 Ni, and corners with 6 Zn.", "Another structure of this formula, one from the Materials Project in space group I4_1/amd, lies 3 meV per atom above the crystal, which counts as a tie, and has nearly the same volume.", "Occupations of the d shells' natural orbitals, out of 1 for each spin, with U = 2.4 eV on Ni: Ni, majority 1.00 × 2, 0.99, 0.98, 0.62 and minority 1.00 × 3, 0.34, 0.23.", "The electrons with a U may settle in several states, and this is the lowest that a search found in this cell.", "The band gap is indirect, from Γ to a point near k = (0.69, 0.23, 0.02). Both edges of the gap belong to the majority spin. The least direct gap within one spin lies at a point near k = (0.27, 0.7, 0.03). Here k is in the reciprocal axes of the conventional cell."]}, "run_times": {"relaxation_and_ground_state": ["r²SCAN+U single point, 13 runs: from 5 s (14 atoms, 5×5×5 k-mesh, light settings) to 63 s (28 atoms, 64 k-points, spin-polarised, light settings) on 4 vCPUs, summing to 4.2 min.", "r²SCAN+U single point, 5 runs (spin-polarised, light settings): from 10 s (14 atoms, 5×5×5 k-mesh) to 16 s (28 atoms, 64 k-points) on 16 vCPUs (AMD EPYC), summing to 67 s.", "r²SCAN+U search for the lowest filling of the orbitals, 3 runs (14 atoms, 16 k-points, spin-polarised, light settings): 6 to 11 s each on 4 vCPUs, summing to 24 s.", "r²SCAN+U relaxation (14 atoms, 7×7×7 k-mesh, spin-polarised, 8 steps): 15 s on 16 vCPUs (AMD EPYC).", "r²SCAN+U relaxation, 2 runs (14 atoms, spin-polarised): 4 s (300 k-points, 2 steps) and 5 s (5×5×5 k-mesh, 8 steps) on one H100 GPU.", "r²SCAN+U single point with band energies (14 atoms, 7×7×7 k-mesh, bands at 152 k-points, spin-polarised): 11 s on 16 vCPUs (AMD EPYC).", "r²SCAN+U single point with band energies, 2 runs (14 atoms, 7×7×7 k-mesh, spin-polarised): 20 s (bands at 28 k-points) and 31 s (bands at 15 k-points) on 4 vCPUs.", "Together these used 46 vCPU-minutes and 9 s of an H100."]}}